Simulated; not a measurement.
{"formula": "RuAs2", "space_group": "Pnnm", "property": "core-level shift in X-ray photoemission", "of": {"line": "Ru 3d", "reference": "ruthenium, in space group 194"}, "method": {"name": "r²SCAN without spin–orbit coupling, with a core electron taken out of one atom in a supercell of 48 atoms, and the valence electrons relaxed (ΔSCF). Our own script subtracts the reference crystal's result", "program": "VASP 6.6.1, with our DFT code and pydefect 0.10.1 for a charged supercell's images", "known_error": "In our tests on 31 lines of mostly covalent crystals with a gap and no oxygen or halogen, it missed the measured shifts by 0.3 eV on average, usually too high, and by about 0.9 in diamond, AlN and ZnS, while in ionic oxides most shifts were about 1 eV too high."}, "notes": ["The hole leaves the supercell charged. The screening part includes a correction of +0.11 eV for its periodic images, with the electrons' permittivity of 16.5 to 23.1 that our DFT code gives in r²SCAN.", "Counted from the valence band's top, as the known error's measurements of such crystals are too, a shift tells as much of that top as of the atom's charge. Counted from the Fermi level, as most spectra are, the line would lie higher by up to that top's real distance from the conduction band. The top is r²SCAN's, whose error differs between kinds of state, so a small shift between two crystals with unlike tops may be the functional's.", "A positive shift is a higher binding energy than the reference's. The initial-state part is from the level's depth in the ground state, and the screening part is positive where the hole is screened less well than in the reference. Satellites, vibrations and surfaces are left out.", "The level's depth is from the crystal's own cell, and the screening part from two runs of the supercell with the same settings, with the hole and without. There the hole's atom is a species of its own, and the others may have softer PAW files.", "The reference was calculated at its measured structure."], "values": {"binding_energy_from_the_valence_band_top_eV": 279.51, "binding_energy_shift_eV": -0.49, "initial_state_part_eV": -0.99, "screening_part_eV": 0.51, "counted_from": "the valence band's top", "reference_counted_from": "the Fermi level"}, "structure": {"cell": {"a": 5.435, "b": 6.202, "c": 3.001}, "sites": [["Ru", "2a", 0, 0, 0], ["As", "4g", 0.1708, 0.3667, 0]], "relaxed_in": "r²SCAN", "starting_structure": "a measured one from the Crystallography Open Database"}, "ground_state": {"method": "r²SCAN", "program": "our DFT code", "energy_above_hull_meV_per_atom": 0, "magnetic_order": "none"}, "notes_on_the_results": {"notes": ["The remaining notes are on the crystal's structure and ground state.", "At its size, the gap in r²SCAN is typically 20 to 40% too narrow, by our tests, and can be under half the real one."]}, "run_times": {"this_property": ["Our DFT code, r²SCAN DFPT permittivity and Born charges with their ground state (6 atoms, 320 k-points, 1,280-point k-mesh for the field's response in a reduced basis): 2.1 min on 16 vCPUs (AMD EPYC).", "pydefect, image-charge correction: 2 s on 4 vCPUs (AMD EPYC).", "Its runs, timed or not, include those on its reference."]}}